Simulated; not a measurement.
{"formula": "LaY2Sc2", "space_group": "P4/mbm", "property": "relaxed structure and formation energy", "method": {"name": "r²SCAN", "program": "dft", "known_error": "On alloys and other crystals with few anions or none in our tests, it missed measured formation enthalpies by 0.05 eV per atom and volumes by 1.5% on average. Its competing phases and elements may have used any of our builds. Put on one zero, their energies agreed within 0.13 meV per atom in nine of ten, but about one magnetic run in fifty ended in another state."}, "notes": ["A learned potential took the relaxation's first steps, and DFT finished it. No distortion of lower symmetry was looked for, except any that an order of spins or orbitals brings, so the crystal may be unstable against one.", "The hull is built from a list of measured and predicted phases of these elements, in the same method. Most of those were relaxed by a learned potential and then loosely by DFT, which in a few left the potential's cell as it was.", "In our tests the cohesive energies of 22 transition metals missed by 0.4 eV per atom on average, and a compound carries its elements' errors in proportion.", "The states at the Fermi level are averaged over about 0.1 eV.", "The formation energy is relative to double hcp La, hcp Y (ferromagnetic in r²SCAN, unlike the real metal; the moments lower that metal by about 40 meV per Y atom) and hcp Sc (ferromagnetic in r²SCAN, unlike the real metal; the moments lower that metal by about 40 meV per Sc atom).", "Our list of phases has no other structure of this formula, so none was compared."], "structure": {"cell": {"a": 9.223, "c": 3.655}, "sites": [["La", "2a", 0, 0, 0], ["Y", "4g", 0.1284, 0.6284, 0], ["Sc", "4h", 0.332, 0.832, 0.5]], "relaxed_in": "r²SCAN", "before_relaxation": {"source": "a calculated one from the Alexandria database", "space_group": "P4/mbm", "cell": {"a": 9.189, "c": 3.627}, "sites": [["La", "2a", 0, 0, 0], ["Y", "4g", 0.1272, 0.6272, 0], ["Sc", "4h", 0.331, 0.831, 0.5]]}}, "values": {"formation_energy_eV_per_atom": 0.109, "energy_above_hull_meV_per_atom": 109, "cohesive_energy_eV_per_atom": 3.94, "band_gap_eV": 0.0, "states_at_fermi_level_per_eV_per_atom": 1.06, "unenhanced_sommerfeld_coefficient_mJ_per_K2_per_mol_of_atoms": 2.49, "density_g_per_cm3": 4.34, "volume_Å3_per_atom": 31.1, "magnetic_order": "none", "dimensions_of_bonding": 3, "is_polar": false, "nearest_neighbours_Å": {"Y–Sc": 3.22, "La–Y": 3.63}, "neighbours": {"La": "4 Y at 3.63 Å, 2 La at 3.66 Å and 8 Sc at 3.89 Å", "Y": "6 Sc (2 at 3.22 and 4 at 3.31 Å), 3 Y (1 at 3.35 and 2 at 3.66 Å) and 2 La at 3.63 Å", "Sc": "6 Y (2 at 3.22 and 4 at 3.31 Å), 2 Sc at 3.66 Å and 4 La at 3.89 Å"}, "lowest_mixture_of_other_formulas": [{"formula": "Sc", "share_of_atoms": 0.4}, {"formula": "Y", "share_of_atoms": 0.4}, {"formula": "La", "share_of_atoms": 0.2}], "energy_above_that_mixture_meV_per_atom": 109}, "notes_on_the_results": {"notes": ["No lower state came from starting with parallel or opposed spins."]}, "run_times": {"relaxation_and_ground_state": ["The learned potential PET-MAD, first guess at the structure, which DFT may not use (10 atoms): 10 s on 4 vCPUs (AMD EPYC).", "r²SCAN single point, 11 runs (10 atoms): from 13 s (108 k-points, light settings) to 2.0 min (108 k-points, spin-polarised, light settings) on 4 vCPUs (Intel Xeon), summing to 9.2 min.", "r²SCAN single point, 6 runs (spin-polarised, light settings): from 8 s (10 atoms, 108 k-points) to 36 s (20 atoms, 54 k-points) on 16 vCPUs, summing to 2.1 min.", "r²SCAN relaxation (10 atoms, 112 k-points, 4 steps): 30 s on 4 vCPUs (Intel Xeon).", "r²SCAN single point with band energies (10 atoms, 144 k-points, bands at 93 k-points): 9 s on 16 vCPUs (Intel Xeon).", "Together these used 76 vCPU-minutes."]}}